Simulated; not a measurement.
{"formula": "CaSO4", "space_group": "Cmcm", "property": "point defect", "of": {"defect": "N on O's site", "site": ["O", "8g", 0.1702, 0.512, 0.25]}, "method": {"name": "HSE06 supercell at one k-point, with the atoms held where r²SCAN left them after a search in PBEsol, and corrected for its size", "program": "VASP 6.6.1, with our DFT code for the band gap and the permittivities, and pydefect 0.10.1 for the correction", "known_error": "Only two deep acceptors' levels were checked, which were 0.06 and 0.13 eV deeper than measured."}, "notes": ["Only the nearest neighbours are listed, so longer bonds may be left out.", "The remaining notes are on the crystal's structure and ground state.", "The gap in r²SCAN is typically 20 to 30% too narrow, by our tests."], "caution": "Some of these results are doubtful; see the notes after them.", "structure": {"cell": {"a": 7.005, "b": 6.203, "c": 7.011}, "sites": [["Ca", "4c", 0, 0.1495, 0.25], ["S", "4c", 0, 0.6531, 0.25], ["O", "8f", 0, 0.2036, 0.5813], ["O", "8g", 0.1702, 0.512, 0.25]], "relaxed_in": "r²SCAN", "starting_structure": "a measured one from the Crystallography Open Database"}, "values": {"host_band_gap_eV": 8.09, "stable_charges": [0, -1], "further_charges_may_be_stable": true, "transition_levels": [{"charges": "0/-1", "above_valence_band_eV": 3.09, "below_conduction_band_eV": 5.0}]}, "ground_state": {"method": "r²SCAN", "program": "our DFT code", "energy_above_hull_meV_per_atom": 0, "magnetic_order": "none"}, "notes_on_the_results": {"notes": ["Charges from +1 to −1 were calculated, in a supercell of 72 atoms whose images lie 9.9 Å apart. There, at one mean-value k-point, away from Γ, VASP relaxed eight defect structures with PBEsol, and then, with r²SCAN, the best at each charge that the defect held. A relaxation stops, often at its first step in the second functional, once it is predicted to gain under 4 meV more in the first or 8 meV in the second, and that gain is counted. One that runs out of steps may have up to 50 meV left. The size correction (after Kumagai and Oba) uses a static permittivity of 5.8 to 7.3 by axis. Of two sites it is on the one that is lowest at a charge of −1, by 0.05 eV in PBEsol. Its other charges were started only there, and on another site its levels may differ.", "VASP then ran HSE06 on three of the defect's structures and on the perfect cell, with the atoms held. Those are the states that were stable in r²SCAN or might become so, and the hybrid hasn't tested any other charge. The valence-band top is the perfect cell's highest level, moved by r²SCAN's step from its k-point to the true top, and the gap of 8.1 eV is HSE06's by our DFT code.", "The study in r²SCAN has these doubts. At a charge of +1, but for the move of the valence-band top to HSE06's, holes are bound hardly more deeply than in the perfect crystal, if at all, and may lie on the host. So that charge isn't counted. Whether a charge more positive than 0 is stable isn't known, since that turns on an energy that this method can't give. The hybrid ran only on its structures, so a level beside a charge of +1 isn't settled here either.", "As the Fermi level rises through the gap, the defect's charge goes from 0 to −1. (0/−1) lies 3.09 eV above the valence-band top and 5.00 eV below the conduction-band bottom. No positive state was found to be stable in the gap (though the crossing (+1/0) lies only 0.21 eV inside the valence band).", "Counting from the valence-band top, the study from r²SCAN's energies, in the same gap, has (+1/0) at 0.29 eV; (0/−1) at 3.08 eV. Not all of that study's levels are settled.", "At a charge of −1, it has 1 S at 1.48 Å, where O had 1 S at 1.48 Å. At a charge of 0, with one unpaired electron and 76% of the atoms' spin on one N, it has 1 S at 1.56 Å, where O had 1 S at 1.48 Å.", "At a charge of +1, HSE06 leaves a force of 2.3 eV/Å, net of any in the perfect cell, on an atom of a localised state that misses being stable by 0.21 eV, so that state might gain up to some tenths of an eV by relaxing.", "HSE06 often makes so wide a gap too narrow, by a few tenths of an eV or, in the widest, by over 2 eV, so levels may lie further from one edge or both than is given, and one just inside the true gap may be missed."]}, "run_times": {"this_property": ["Our DFT code, r²SCAN single point (12 atoms, 72 k-points): 7 s on 4 vCPUs (AMD EPYC).", "Our DFT code, HSE06 single point (12 atoms, 32 k-points): 12 s on 16 vCPUs (AMD EPYC).", "Our DFT code, r²SCAN single point with band energies (12 atoms, 108 k-points, bands at 4 k-points): 8 s on 4 vCPUs (AMD EPYC).", "Our DFT code, r²SCAN DFPT Γ-point phonons, permittivity and Born charges with their ground state (12 atoms, 72 k-points, further k-points of its own for the field's response): 16 s on 16 vCPUs (AMD EPYC).", "pydefect, finite-size charge corrections, 9 runs: 2 to 3 s each on 4 vCPUs, summing to 21 s.", "Its runs, timed or not, include those on the perfect crystal, and the semilocal search for the defect's structures."]}}